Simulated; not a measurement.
{"fragment": "CH2CH2OH", "formula": "C2H5O", "covered_by": "(MeCp)*, 3 in the cell, or 1.9 a nm²", "abbreviations": {"MeCp": "methylcyclopentadienyl, C6H7"}, "face": "Ir(111)", "about": "Part of a network of reactions for the thermal atomic layer deposition of Ir on itself. The slab was cut from the crystal at rev-vdW-DF2's lattice (a = 3.859 Å), and is 11.1 Å thick, with its lowest 67% of atoms held. In rev-vdW-DF2's tests of this slab with Cl, CO and an adatom, a finer k-mesh than the energies' moved an energy of adsorption by up to 0.02 eV (1.0%), a wider cell (where the site was the same) by 0.05 eV (2.3%), and more held layers by 0.06 eV (2.9%), where the percentages are of those energies' mean size.", "method": "Plane-wave PAW DFT in our DFT code. rev-vdW-DF2 made the structures and vibrations, from starts that learned potentials proposed, and r²SCAN+rVV10, optB88-vdW and RPBE are single points on those structures. optB88-vdW is close kin to rev-vdW-DF2, so their agreement shows little. RPBE has no dispersion, so it binds large fragments too weakly, to the slab and to each other. A star marks what is adsorbed. Energies are electronic, with no zero-point energy unless they say so. PET-MAD ran with D3 dispersion. The slab is Ir150, with its lowest 100 atoms held, in a cell of 1.61 nm² by 27.5 Å, with a dipole correction. Its k-mesh is 2×2 shifted for structures and 3×3 shifted for energies, which are extrapolated from a Gaussian smearing of 0.2 eV. Each energy had a search for lower electronic states. rev-vdW-DF2's also tested for a magnet, and the other methods have spin only where it found one. In a bond or a structure the slab's atoms are marked (s) and the layer's (l), and z is from the slab's highest atom under the layer alone. Atoms count as bonded within 1.22 times the sum of their covalent radii plus 0.1 Å, and hollows of different stacking aren't told apart. Wavenumbers are with the slab held still, so by the reduced mass the stretch of a bond to one of its atoms is too low, by up to about half where that atom is much the lighter. The layer is held still too, so the stretch of a heavy atom's bond to one of its light atoms can be several times too low. The layer's copies are spectators, and whatever the equation names is added to them. Every structure has that same count, which stay whole on the slab but are arranged anew, and its energy is taken against the layer alone, as its own search arranged it, which needn't be the lowest way. What is added can squeeze the spectators into the rest of a small cell, which can cost more than on a wide face at this coverage. Only a metal atom that is added, bare or in a complex, may bond to spectators, and not if one of its ligands is their like. Any other bond to one counts as another species, and so as another step. Whether such a layer would form, or last at a process's temperature, isn't tested here.", "the_layer_alone_in_rev-vdW-DF2": {"copies_by_their_bonds": {"C to 1 Ir (×5)": 3}}, "known_errors": ["Against 9 binding energies of H, O and small molecules on Ru, Rh and Ir, derived from measurements, the mean absolute error was 0.33 eV (29% of the mean size) in rev-vdW-DF2, 0.49 (43%) in r²SCAN+rVV10, 0.33 (29%) in optB88-vdW and 0.29 (25%) in RPBE. In rev-vdW-DF2, all of them were too strong. RPBE's error is mostly that of NH₃ and two alkanes, which it binds too weakly or not at all. In rev-vdW-DF2, 7 differences between them of over 0.2 eV (0.61 on average) were 25% off, and 100% had the right sign. So rev-vdW-DF2 missed our pass mark (0.2 eV and 25%, with differences under 50% off and 85% right in sign). Trends between faces are barely tested. No measured case had a halogen, a precursor or a large ligand, or was on Mo or a compound.", "That check is of clean faces. Among spectators only two values were checked, water's binding among O on Ru and CO's barrier to burning among O on Rh (with 0.44 of a layer, against the measured 0.5), and the mean absolute error was 0.18 eV (20% of the mean size) in rev-vdW-DF2, 0.33 (37%) in r²SCAN+rVV10, 0.18 (21%) in optB88-vdW and 0.27 (30%) in RPBE. These are too few for a pass.", "A lower arrangement may exist. A fragment that is no step's reactant has seldom had such a start.", "Of 161 random states and tops on covered faces, a search twice as long from another seed found one lower by over 0.1 eV for 29 (18%), by 1.12 eV at most, and only a higher one for 25. It found one for 1 of the 2 that had none.", "In 14 random cases with no spin in the narrower cells, VASP's r²SCAN+rVV10 gave the saddles' heights over their two ends within 0.008 eV of this program's on average (1.0% of their mean size), and 0.04 eV at worst."], "search": "The learned potential PET-MAD relaxed 73 starts, and then 32 changes to the lowest. Some were set aside, as it bonded to a spectator (4 starts); a spectator broke up (4 starts); it broke up (2 starts). Another learned potential relaxed the lowest again. DFT relaxed 4 of the proposed structures.", "reaction": "2 CH4(g) + H2O(g) → CH2CH2OH* + 2.5 H2(g)", "its_energy_eV": {"covered": {"rev-vdW-DF2": 1.37, "r²SCAN+rVV10": 1.35, "optB88-vdW": 1.28, "RPBE": 2.79, "range": "1.51 eV, 89% of their mean size (0.09 eV without RPBE)", "signs": "agree"}, "clean": {"rev-vdW-DF2": 1.15, "r²SCAN+rVV10": 1.1, "optB88-vdW": 1.13, "RPBE": 2.41}}, "rise_from_the_clean_face_eV": {"rev-vdW-DF2": 0.22, "r²SCAN+rVV10": 0.25, "optB88-vdW": 0.15, "RPBE": 0.38, "range": "0.23 eV, 92% of their mean size (0.10 eV without RPBE)", "signs": "agree"}, "in_rev-vdW-DF2": {"bonded": "C to 1 Ir; O to 1 Ir", "bonded_on_the_clean_face": "C to 1 Ir; O to 1 Ir", "bonds_to_the_slab_Å": {"C1–Ir(s)": [2.12], "O7–Ir(s)": [2.3]}, "own_bonds_Å": {"C1–H2": 1.1, "C1–H3": 1.1, "C1–C4": 1.51, "C4–H5": 1.11, "C4–H6": 1.1, "C4–O7": 1.46, "O7–H8": 0.99}, "bader_charge_e": -0.15, "bader_charges_e": {"C1": -0.11, "H2": -0.0, "H3": -0.01, "C4": 0.42, "H5": 0.0, "H6": 0.02, "O7": -1.02, "H8": 0.55}, "work_function_eV": {"the_layer_alone": 4.01, "with_it": 3.75}, "wavenumbers_cm-1": "97 131 135 221 264 412 496 596 701 844 911 1000 1057 1096 1215 1273 1337 1390 1415 2883 2914 2933 2960 3424", "to_the_nearest_spectators_Å": ["O7–H(l) 2.54", "H3–H(l) 2.62", "H2–H(l) 3.04"], "structure_Å": "C1 0.00 0.00 2.07; H2 -0.81 0.65 2.43; H3 -0.21 -1.02 2.43; C4 1.30 0.50 2.66; H5 1.33 0.35 3.76; H6 1.46 1.57 2.44; O7 2.48 -0.16 2.12; H8 2.32 -1.13 2.10; Ir(s) -0.07 -0.01 -0.05; Ir(s) 2.66 -0.01 -0.17; H(l) 4.62 1.20 2.39; H(l) -0.51 -3.61 2.59; H(l) -2.06 3.42 2.41"}, "notes": ["Some of the clean face's values are from a cell of another width."], "run_times": ["a search for a fragment's layers with the learned potential PET-MAD (241 atoms): 2,875 s on 16 vCPUs (AMD EPYC).", "anneals by molecular dynamics, and relaxations with a learned potential, and not DFT (189 atoms): 151 s on one shared H100.", "relaxations with a learned potential, and not DFT, 2 runs (189 to 197 atoms): 2 s each on one shared H100.", "rev-vdW-DF2 relaxation of a slab in our DFT code, 8 runs (189 to 197 atoms): 233 to 878 s each on 16 vCPUs (AMD EPYC, Intel Xeon).", "a run of our DFT code that needed more memory, 3 runs (189 to 197 atoms): 253 to 425 s each on 16 vCPUs (AMD EPYC).", "rev-vdW-DF2 single point on a slab in our DFT code, with a search for lower electronic states, 3 runs (189 to 197 atoms): 744 to 916 s each on 32 vCPUs (AMD EPYC).", "a search for a fragment's poses with the learned potential PET-MAD (158 atoms): 1,138 s on 16 vCPUs (Intel Xeon).", "a search for a fragment's poses among spectators with the learned potential PET-MAD (197 atoms): 992 s on 16 vCPUs (AMD EPYC).", "r²SCAN+rVV10 single point on a slab in our DFT code, with a search for lower electronic states, 2 runs (189 to 197 atoms): 740 to 792 s each on 16 vCPUs (AMD EPYC).", "optB88-vdW single point on a slab in our DFT code, with a search for lower electronic states, 2 runs (189 to 197 atoms): 238 to 246 s each on 16 vCPUs (AMD EPYC).", "RPBE single point on a slab in our DFT code, with a search for lower electronic states, 2 runs (189 to 197 atoms): 219 to 256 s each on 16 vCPUs (AMD EPYC).", "rev-vdW-DF2 single point on a slab in our DFT code, with a search for lower electronic states (189 atoms): 169 s on 16 vCPUs (AMD EPYC).", "rev-vdW-DF2 force constants of an adsorbate by finite differences in our DFT code, 2 runs (197 atoms): 1,613 to 1,643 s each on 16 vCPUs (AMD EPYC)."]}